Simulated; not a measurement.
{"formula": "Cs3CeSc2Te6", "space_group": "C2/m", "property": "band gap", "method": {"name": "HSE06, without phonons or spin–orbit coupling", "program": "dft", "known_error": "We have no test on such magnets, and in our tests on 44 magnetic insulators of 3d metals HSE06 missed the measured gap by 0.7 eV on average."}, "notes": ["Whether the gap is direct is judged in the zone of the magnetic cell, which is twice as large as the crystal's primitive cell and folds its bands.", "Spin–orbit coupling, which is left out, splits a partly filled f shell, and may change this gap markedly.", "The remaining notes are on the crystal's structure and ground state.", "r²SCAN leaves the 4f electron of trivalent Ce at the Fermi level, which can make an insulator a metal. A partly filled 4f shell has several states in r²SCAN, and a calculation can end in one that is up to 0.1 eV per atom above the lowest.", "r²SCAN+rVV10 can choose the wrong magnetic order, or give one to a crystal that really has none."], "caution": "The crystal's structure or ground state is in some doubt; see the notes after the results.", "structure": {"cell": {"a": 7.698, "b": 13.328, "c": 9.181, "beta": 106.27}, "sites": [["Cs", "2a", 0, 0, 0], ["Cs", "4g", 0, 0.3406, 0], ["Ce", "2d", 0, 0.5, 0.5], ["Sc", "4h", 0, 0.1674, 0.5], ["Te", "4i", 0.2075, 0, 0.6842], ["Te", "8j", 0.2396, 0.323, 0.6876]], "relaxed_in": "r²SCAN+rVV10", "starting_structure": "a calculated one from the Alexandria database"}, "values": {"band_gap_eV": 1.79, "gap_type": "indirect", "least_direct_gap_eV": 1.9, "band_gap_with_spin_orbit_eV": null}, "ground_state": {"method": "r²SCAN+rVV10", "program": "dft", "energy_above_hull_meV_per_atom": 15, "band_gap_eV": 0.75, "band_gap_with_spin_orbit_eV": 0.7, "magnetic_order": "antiferromagnetic", "kind_of_order_is_decided_in_this_method": false}, "notes_on_the_results": {"notes": ["HSE06's result is from a start with the d or f orbitals filled another way.", "From the usual start a spin turned over, and the run ended within 1 meV per atom of it, with no atom moved.", "HSE06 with spin–orbit coupling isn't set up here for magnets. The change that the coupling makes in r²SCAN+rVV10 would leave a gap of 1.73 eV, but what it does to this partly filled shell there needn't hold in HSE06.", "The remaining notes are on the crystal's structure and ground state.", "The magnetic order is undecided, since the lowest states are too close to rank with confidence. The spins lie 7.7 Å or more apart and hardly couple, so they would be paramagnetic at all but the lowest temperatures."]}, "run_times": {"this_property": ["HSE06 single point with band energies, 2 runs (24 atoms, 8 k-points, bands at 4 k-points, spin-polarised): 17 to 23 min each on 32 vCPUs (Intel Xeon).", "PBEsol+U single point, 2 runs (24 atoms, 4 k-points, spin-polarised): 41 s to 2.4 min each on 4 vCPUs (Intel Xeon).", "PBEsol+U search for the lowest filling of the orbitals (24 atoms, 4 k-points, spin-polarised, light settings): 4.2 min on 4 vCPUs (Intel Xeon).", "Together these used 22 vCPU-hours."]}}